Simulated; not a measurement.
{"formula": "Zn3As2O6", "space_group": "P2_1/c", "property": "lattice thermal conductivity", "of": {"temperature_K": 300}, "method": {"name": "the phonons' Boltzmann equation with three-phonon, four-phonon and isotope scattering, and wave-like tunnelling between branches, on forces from r²SCAN", "program": "The DFT code, phono3py 4.13 and FourPhonon 1.3, with our own scripts for the force constants", "known_error": "In our test of r²SCAN near 300 K on 44 crystals that are bonded in three dimensions, it lay typically 13% above single crystals' measured values and 50% above polycrystals', and one in ten was off by a factor of 2."}, "notes": ["The conductivity is a mean over directions, for the perfect lattice as it is at 0 K, whether or not that survives to this temperature.", "The force constants were fitted to the forces in 70 randomly displaced supercells, with Born charges found by perturbation theory with r²SCAN.", "The strongest bonds set the cubic forces' share, which says little of a loosely held atom.", "The carriers' medians are weighted by the heat that each mode carries, and that of the free path needn't be the product of the other two. These medians follow whichever modes still carry the heat, so more scattering can raise them.", "The carriers' speed along a direction is only its part that way, and the figures that name no direction are of the mean.", "Branches are counted from the lowest at each wavevector.", "The phonons' mesh has 105 wavevectors, and a listed mode's share of the heat is that of all its equivalent wavevectors together. The modes nearest Γ also stand for the longer waves that the mesh misses, so their shares, and those of the lowest frequencies, depend on the mesh. The four-phonon rates are sampled at random, so the lifetime and share of a mode that is scattered mostly that way can be far off.", "Tunnelling between branches is in the conductivity, and is left out of the shares of the heat and of the medians.", "An element's sites are numbered in the order in which the structure lists them.", "Wavevectors q are in the reciprocal axes of the conventional cell.", "The remaining notes are on the crystal's structure and ground state.", "The gap in r²SCAN is typically 20 to 30% too narrow, by our tests."], "structure": {"cell": {"a": 8.292, "b": 5.185, "c": 15.912, "beta": 97.62}, "sites": [["Zn", "4e", 0.0116, 0.0388, 0.3107], ["Zn", "4e", 0.1098, 0.1182, 0.0683], ["Zn", "4e", 0.3694, 0.1368, 0.241], ["As", "4e", 0.2407, 0.5301, 0.37], ["As", "4e", 0.3314, 0.6236, 0.1077], ["O", "4e", 0.0852, 0.6797, 0.2983], ["O", "4e", 0.1136, 0.0179, 0.9494], ["O", "4e", 0.1377, 0.0263, 0.6064], ["O", "4e", 0.2213, 0.2163, 0.3241], ["O", "4e", 0.2751, 0.5687, 0.6449], ["O", "4e", 0.4254, 0.4921, 0.2054]], "relaxed_in": "r²SCAN", "starting_structure": "a measured one from the Crystallography Open Database"}, "values": {"conductivity_W_per_m_K": 1.7, "conductivity_by_axis_W_per_m_K": {"a": 1.4, "b": 2.4, "c": 1.2}, "principal_conductivities_W_per_m_K": [1.2, 1.4, 2.4], "isotopically_pure_conductivity_W_per_m_K": 1.7, "conductivity_in_100_nm_grains_W_per_m_K": 1.3, "conductivity_by_axis_within_one_100_nm_grain_W_per_m_K": {"a": 1.1, "b": 2.0, "c": 1.0}, "frequency_below_which_heat_is_carried_in_100_nm_grains_cm-1": {"50%": 39, "90%": 121}, "percent_of_heat_by_the_lowest_three_branches_in_100_nm_grains": 55, "lattice_thermal_diffusivity_mm2_per_s": 0.81, "isochoric_heat_capacity_MJ_per_m3_K": 2.09, "heat_carriers": {"median_free_path_nm": 22, "median_speed_km_per_s": 1.9, "median_lifetime_ps": 12, "percent_of_heat_capacity_that_carries_half_the_heat": 0.74}, "heat_carriers_along_the_best_direction": {"median_speed_km_per_s": 1.6, "median_lifetime_ps": 9.3, "percent_of_heat_capacity_that_carries_half_the_heat": 0.65}, "heat_carriers_along_the_worst_direction": {"median_speed_km_per_s": 1.2, "median_lifetime_ps": 15, "percent_of_heat_capacity_that_carries_half_the_heat": 0.37}, "frequency_below_which_heat_is_carried_cm-1": {"50%": 35, "90%": 93}, "percent_of_heat_by_frequency_cm-1": {"0 to 20": 16, "20 to 40": 44, "40 to 60": 23, "60 to 80": 6, "80 to 100": 2, "100 to 120": 2, "120 to 140": 1, "140 to 160": 1, "160 to 180": 1, "over 180": 5}, "percent_of_heat_by_branch": {"1": 28, "2": 25, "3": 9, "4": 9, "5": 7, "6": 4, "7 to 132": 18}, "modes_that_carry_the_most_heat": [{"branch": 1, "at": "q = (1/5, 0, 0)", "equivalent_wavevectors": 2, "frequency_cm-1": 14, "speed_km_per_s": 2.0, "lifetime_ps": 58, "percent_of_heat": 3.8}, {"branch": 1, "at": "q = (0, 1/7, 1/3)", "equivalent_wavevectors": 4, "frequency_cm-1": 24, "speed_km_per_s": 2.0, "lifetime_ps": 29, "percent_of_heat": 3.5}, {"branch": 2, "at": "q = (0, 1/7, 1/3)", "equivalent_wavevectors": 4, "frequency_cm-1": 26, "speed_km_per_s": 2.2, "lifetime_ps": 23, "percent_of_heat": 3.3}, {"branch": 2, "at": "q = (1/5, 1/7, 0)", "equivalent_wavevectors": 4, "frequency_cm-1": 26, "speed_km_per_s": 2.0, "lifetime_ps": 26, "percent_of_heat": 3.2}, {"branch": 2, "at": "q = (0, 1/7, 0)", "equivalent_wavevectors": 2, "frequency_cm-1": 21, "speed_km_per_s": 2.2, "lifetime_ps": 34, "percent_of_heat": 3.0}, {"branch": 2, "at": "q = (1/5, 0, 0)", "equivalent_wavevectors": 2, "frequency_cm-1": 18, "speed_km_per_s": 2.2, "lifetime_ps": 36, "percent_of_heat": 2.7}, {"branch": 1, "at": "q = (0, 1/7, 0)", "equivalent_wavevectors": 2, "frequency_cm-1": 16, "speed_km_per_s": 1.9, "lifetime_ps": 39, "percent_of_heat": 2.6}, {"branch": 1, "at": "q = (1/5, 0, −1/3)", "equivalent_wavevectors": 2, "frequency_cm-1": 18, "speed_km_per_s": 2.0, "lifetime_ps": 41, "percent_of_heat": 2.4}], "heat_capacity_weighted_anharmonic_linewidth_percent_of_frequency": 3.0, "cubic_forces_at_classical_thermal_displacements_percent_of_harmonic": 17, "four_phonon_percent_of_heat_carrying_phonons_scattering": 25, "tunnelling_percent_of_conductivity": 20}, "ground_state": {"method": "r²SCAN", "program": "dft", "energy_above_hull_meV_per_atom": 0, "magnetic_order": "none"}, "notes_on_the_results": {"notes": ["The direction of the lowest principal value lies 15° from the normal to a and b.", "The conductivity would be 32% higher without four-phonon scattering, and 1% lower in the relaxation-time approximation.", "Our own correction for the longest sound waves, which phono3py's mesh samples poorly, gives 15% of the conductivity.", "The grains' walls are taken to scatter every phonon. The conductivity in grains includes 0.33 W/(m K) of tunnelling, which was calculated again with the walls' scattering added to the modes' widths. The values by axis within one grain include tunnelling.", "Tunnelling isn't calculated again for the mean values without four-phonon scattering and with one isotope of each element, but is held at 0.33 W/(m K).", "By the fitted force constants, the lowest optical mode at Γ is 29 cm⁻¹, moving the atoms mostly along b, with 46% of its kinetic energy on Zn (17% on Zn3 and 16% on Zn2), 33% on As (20% on As2 and 13% on As1) and 20% on O; and the lowest mode of the waves that double the cell, at q = (0, 0, 1/2), is 14 cm⁻¹, with 45% of its kinetic energy on Zn (15% on Zn1 and 15% on Zn3), 34% on As (17% on As2 and 17% on As1) and 21% on O. Under 40 cm⁻¹ the fit can be off by tens of cm⁻¹, and can hide a weak instability. A mode can be low because its atoms are heavy, so these shares needn't show which atom is held most loosely.", "A separate calculation of its harmonic spectrum, by frozen waves, found no imaginary mode at its own wavevectors."]}, "run_times": {"this_property": ["Drawing of randomly displaced supercells: 6 s on 4 vCPUs (AMD EPYC).", "r²SCAN single point, 74 runs: from 7 s (132 atoms, 2 k-points) to 1.9 min (220 atoms, 3 k-points) on 16 vCPUs, summing to 28 min.", "r²SCAN DFPT permittivity and Born charges with their ground state (44 atoms, 18 k-points, further k-points of its own for the field's response): 26 s on 16 vCPUs (AMD EPYC).", "phono3py and FourPhonon, phonon Boltzmann transport with three-phonon scattering and randomly sampled four-phonon processes, after a fit of force constants to given forces (44 atoms, 105 three-phonon q-points): 22 min on 16 vCPUs (AMD EPYC).", "Together these used 13 vCPU-hours."]}}